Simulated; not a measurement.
{"formula": "Bi8Te3", "space_group": "R-3m", "property": "Raman spectrum", "method": {"name": "harmonic modes at Γ, from force constants by displacements in r²SCAN+rVV10", "program": "The DFT code, with our own scripts for the modes and their symmetries", "known_error": "In our tests on 8 metals, half of 23 measured Raman lines were met within 2.1%, but three were 13 to 15% off."}, "notes": ["Only a few kinds of bond are examined in naming a mode's motion, so it may also stretch others.", "The lines' areas aren't calculated.", "The k-points can move a metal's low modes far: in our tests a denser mesh raised one by half in one metal, and made a large imaginary one real in another.", "The vibrations are calculated without spin–orbit coupling, which can shift them with such heavy atoms."], "caution": "Some of these results are doubtful; see the notes after them.", "values": {"lines_allowed_by_symmetry": 10, "strongest_line_cm-1": null, "strongest_line_percent_of_area": null, "strongest_line_efficiency_1e-9_per_cm_per_sr": null, "total_efficiency_1e-9_per_cm_per_sr": null, "lines": [{"frequency_cm-1": 23, "symmetry": "Eg", "kinetic_energy_and_motion": "Bi 97%"}, {"frequency_cm-1": 31, "symmetry": "A1g", "kinetic_energy_and_motion": "Bi 97%"}, {"frequency_cm-1": 40, "symmetry": "Eg", "kinetic_energy_and_motion": "Bi 73%, Te 27%"}, {"frequency_cm-1": 60, "symmetry": "A1g", "kinetic_energy_and_motion": "Bi 58%, Te 42%; stretches Bi–Te"}, {"frequency_cm-1": 94, "symmetry": "Eg", "kinetic_energy_and_motion": "Bi 58%, Te 42%; stretches Bi–Te"}, {"frequency_cm-1": 102, "symmetry": "Eg", "kinetic_energy_and_motion": "Bi 72%, Te 28%; stretches Bi–Bi"}, {"frequency_cm-1": 111, "symmetry": "Eg", "kinetic_energy_and_motion": "Bi 99%; stretches Bi–Bi"}, {"frequency_cm-1": 120, "symmetry": "A1g", "kinetic_energy_and_motion": "Bi 99%; stretches Bi–Bi"}, {"frequency_cm-1": 126, "symmetry": "A1g", "kinetic_energy_and_motion": "Bi 99%; stretches Bi–Bi"}, {"frequency_cm-1": 136, "symmetry": "A1g", "kinetic_energy_and_motion": "Te 53%, Bi 47%; stretches Bi–Te"}], "optical_modes_by_where_symmetry_allows_them": {"Raman": "5A1g + 5Eg", "infrared": "5A2u + 5Eu"}}, "structure": {"cell": {"a": 4.474, "c": 66.72}, "sites": [["Bi", "6c", 0, 0, 0.0928], ["Bi", "6c", 0, 0, 0.1789], ["Bi", "6c", 0, 0, 0.363], ["Bi", "6c", 0, 0, 0.4506], ["Te", "3a", 0, 0, 0], ["Te", "6c", 0, 0, 0.2784]], "relaxed_in": "r²SCAN+rVV10", "starting_structure": "a calculated one, made by putting other elements into a structure from the Materials Project or the Crystallography Open Database and relaxing it with the learned potential PET-OMat"}, "ground_state": {"method": "r²SCAN+rVV10", "program": "dft", "energy_above_hull_meV_per_atom": 6, "magnetic_order": "none"}, "notes_on_the_results": {"notes": ["In r²SCAN+rVV10 the crystal has no gap, so any laser would be in resonance.", "The lowest frequency is too near zero to tell whether the crystal would distort, since for such a vibration a real one under 20 cm⁻¹ can't be told from an imaginary one.", "A separate calculation of its harmonic spectrum, by frozen waves, found no imaginary mode at its own wavevectors.", "The remaining notes are on the crystal's structure and ground state.", "The ground state's bands, in r²SCAN+rVV10, touch or overlap only slightly, and that functional can close a real gap."]}, "run_times": {"this_property": ["r²SCAN+rVV10 finite-difference Γ-point phonons with their ground state (11 atoms, 242 k-points): 15 min on 16 vCPUs (Intel Xeon)."]}}